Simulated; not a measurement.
{"formula": "DyAl", "space_group": "Pbcm", "property": "optical response and colour of a metal", "method": {"name": "r²SCAN", "program": "our DFT code", "known_error": "In our tests on 21 metals, its reflectance near 633 nm missed the measured one by 4 percentage points in the median, but by 19 to 28 in copper, TiN and AuAl₂, and in an earlier test by 38 in VN."}, "notes": ["The spectrum is that of independent particles, without local fields or spin–orbit coupling. The free electrons' damping isn't calculated, but taken as 0.1 eV. The transitions between bands are smeared by 0.1 eV, and their lifetimes, which would smooth peaks and dips, are left out.", "A reflectance is a flat surface's at normal incidence, and the colour is that of its mirror reflection in daylight. They and ε are means over polarisations. The film is free-standing and has that mean ε, and the sunlight is AM1.5G. The sphere is far smaller than the wavelength, and a value for a range is a mean over photon energy.", "The 4f electrons of Dy are held in the core, so every transition from or to them is missing.", "The lowest plasmon is taken as the first energy at which ε₁ rises through zero with an ε₂ under 2, or under 5 if that zero is sharp. The strongest peak of energy loss can lie far higher. Over 8 eV ε₁ often grazes zero, so the plasmon can be many eV wide, and another zero could have counted. Its energy hasn't been tested against measurement.", "The remaining notes are on the crystal's structure and ground state.", "Dy is calculated as trivalent, with its 4f electrons held in the core, so their moment and levels are left out. Its PAW file is pslibrary's, regenerated with an added f projector that was set by agreement with VASP."], "caution": "The crystal's structure or ground state is in some doubt; see the notes after the results.", "structure": {"cell": {"a": 5.812, "b": 11.384, "c": 5.596}, "sites": [["Dy", "4d", 0.0967, 0.1669, 0.25], ["Dy", "4d", 0.336, 0.4851, 0.25], ["Al", "4c", 0.5666, 0.25, 0], ["Al", "4d", 0.1638, 0.9008, 0.25]], "relaxed_in": "r²SCAN", "starting_structure": "a calculated one from the Materials Project"}, "values": {"unscreened_plasma_energy_of_free_electrons_eV": 2.29, "least_unscreened_plasma_energy_over_polarisations_eV": 1.59, "polarisation_of_plasmon_and_onset": "along c", "lowest_plasmon_eV": 13.92, "interband_onset_eV": null, "reflectance_percent": {"450 nm": 49, "550 nm": 54, "633 nm": 56, "650 nm": 57}, "permittivity_at_633_nm": {"ε1": -3.0, "ε2": 20}, "interband_ε2": {"0.5 eV": 66, "0.75 eV": 48, "1 eV": 42, "1.25 eV": 31, "1.5 eV": 30, "2 eV": 19, "3 eV": 13, "5 eV": 8.0}, "plasmonic_quality_−ε1/ε2_at_633_nm": 0.15, "colour_CIELAB": {"L*": 79, "a*": 0, "b*": 4, "C*": 5}, "sunlight_absorbed_by_an_opaque_piece_percent": 42, "daylight_through_a_10_nm_film_percent": 25, "width_of_hyperbolic_range_eV": 0.0, "absorption_of_a_small_sphere_in_water_um2_per_um3": {"400 to 700 nm": 17, "700 to 1350 nm": 4.6}, "mean_interband_ε2_from_800_to_2500_nm": 42}, "ground_state": {"method": "r²SCAN", "program": "our DFT code", "energy_above_hull_meV_per_atom": 0, "magnetic_order_without_4f_moments": "none"}, "notes_on_the_results": {"notes": ["The free electrons' plasma energy is 2.29 eV (1.6 along a, 2.1 along b and 2.9 along c). The plasmon is given for light polarised along c, where the crystal conducts best. That polarisation's ε₁ first rises through zero at 0.86 eV, but with an ε₂ of 39 that is too damped to count as a plasmon. The lowest zero that is sharp, or has little loss, is the plasmon at 13.92 eV.", "For light polarised along c, the ε₂ of the transitions between bands is already over 1 at 0.3 eV, the lowest energy that is looked at, so no onset is given. A clear window, in which it stays under 1 just above the plasmon, is looked for only where the plasmon lies under 5 eV.", "At 633 nm, depending on the polarisation, it reflects 59% along a, 52% along b and 57% along c, a contrast of 7 points.", "The absorption of a small sphere of it in water has no strong, clear peak between 0.5 and 5 eV, but rises to 68 μm² per μm³ by 5 eV. The sphere's plasmon needs ε₁ near −3.5 and a small ε₂.", "From 0.3 eV, the lowest energy that is looked at, to 0.86 eV, ε₁ is negative for one polarisation and positive for another, and that is the widest of several such stretches. But to count as hyperbolic it has to be larger in size than ε₂ in both, and no such range is 0.05 eV wide. Within that stretch it comes nearest at 0.30 eV, where ε is 39 + 52i along a, 0.50 + 85i along b and −36 + 117i along c.", "The remaining notes are on the crystal's structure and ground state.", "Learned potentials relaxed some other structures of this formula and put them higher, and DFT didn't calculate them, so one may still be lower."]}, "run_times": {"this_property": ["Our DFT code, r²SCAN single point with independent-particle optics (16 atoms, 180 k-points, 144 empty bands): 14 min on 16 vCPUs (AMD EPYC)."]}}